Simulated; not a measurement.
{"formula": "La8Ag2Ga", "space_group": "C2/m", "property": "optical response and colour of a metal", "method": {"name": "r²SCAN", "program": "dft", "known_error": "In our tests on 21 metals, its reflectance near 633 nm missed the measured one by 4 percentage points in the median, but by 19 to 28 in copper, TiN and AuAl₂, and in an earlier test by 38 in VN."}, "notes": ["The spectrum is that of independent particles, without local fields or spin–orbit coupling. The free electrons' damping isn't calculated, but taken as 0.1 eV. The transitions between bands are smeared by 0.1 eV, and their lifetimes, which would smooth peaks and dips, are left out.", "A reflectance is a flat surface's at normal incidence, and the colour is that of its mirror reflection in daylight. They and ε are means over polarisations. The film is free-standing and has that mean ε, and the sunlight is AM1.5G. The sphere is far smaller than the wavelength, and a value for a range is a mean over photon energy.", "r²SCAN misplaces the f levels of La, so the transitions from or to them are unreliable.", "The lowest plasmon is taken as the first energy at which ε₁ rises through zero with an ε₂ under 2, or under 5 if that zero is sharp. The strongest peak of energy loss can lie far higher. Over 8 eV ε₁ often grazes zero, so the plasmon can be many eV wide, and another zero could have counted. Its energy hasn't been tested against measurement."], "structure": {"cell": {"a": 19.037, "b": 5.278, "c": 7.428, "beta": 110.75}, "sites": [["La", "4i", 0.0859, 0, 0.4628], ["La", "4i", 0.1698, 0, 0.9937], ["La", "4i", 0.3058, 0, 0.6708], ["La", "4i", 0.4809, 0, 0.2245], ["Ag", "4i", 0.3273, 0, 0.2804], ["Ga", "2a", 0, 0, 0]], "relaxed_in": "r²SCAN", "starting_structure": "a calculated one from the Alexandria database"}, "values": {"unscreened_plasma_energy_of_free_electrons_eV": 2.45, "least_unscreened_plasma_energy_over_polarisations_eV": 2.35, "polarisation_of_plasmon_and_onset": "none, as they are those of the mean ε", "lowest_plasmon_eV": 10.95, "interband_onset_eV": null, "reflectance_percent": {"450 nm": 62, "550 nm": 66, "633 nm": 67, "650 nm": 67}, "permittivity_at_633_nm": {"ε1": -12, "ε2": 22}, "interband_ε2": {"0.5 eV": 87, "0.75 eV": 67, "1 eV": 50, "1.25 eV": 40, "1.5 eV": 32, "2 eV": 21, "3 eV": 9.0, "5 eV": 3.5}, "plasmonic_quality_−ε1/ε2_at_633_nm": 0.53, "colour_CIELAB": {"L*": 85, "a*": -1, "b*": 3, "C*": 3}, "sunlight_absorbed_by_an_opaque_piece_percent": 33, "daylight_through_a_10_nm_film_percent": 23, "width_of_hyperbolic_range_eV": 0.0, "absorption_of_a_small_sphere_in_water_um2_per_um3": {"400 to 700 nm": 18, "700 to 1350 nm": 3.9}, "mean_interband_ε2_from_800_to_2500_nm": 53}, "ground_state": {"method": "r²SCAN", "program": "dft", "energy_above_hull_meV_per_atom": 20, "magnetic_order": "none"}, "notes_on_the_results": {"notes": ["The free electrons' plasma energy is 2.45 eV (2.6 along b, 2.5 at 22° from a and 2.3 at 42° from c). With the transitions between bands, the lowest plasmon lies at 10.95 eV, where the mean ε₁ rises through zero and ε₂, with the free electrons' part, is 0.63.", "The mean ε₂ of the transitions between bands is already over 1 at 0.3 eV, the lowest energy that is looked at, so no onset is given. A clear window, in which it stays under 1 just above the plasmon, is looked for only where the plasmon lies under 5 eV.", "At 633 nm, depending on the polarisation, the reflectance runs from 64 to 69%, a contrast of 5 points.", "The absorption of a small sphere of it in water has no strong, clear peak between 0.5 and 5 eV, but rises to 139 μm² per μm³ by 5 eV. The sphere's plasmon needs ε₁ near −3.5 and a small ε₂.", "From 0.3 eV, the lowest energy that is looked at, to 0.92 eV, ε₁ is negative for one polarisation and positive for another. But to count as hyperbolic it has to be larger in size than ε₂ in both, and no such range is 0.05 eV wide. Within that stretch it comes nearest at 0.61 eV, where ε is −13 + 86i at 4° from a and 4.8 + 78i nearly perpendicular to the ab plane."]}, "run_times": {"this_property": ["r²SCAN single point with independent-particle optics (11 atoms, 200 k-points, 100-point k-mesh for the optics, 262 bands, k·p interpolation between the k-points): 1.8 min on 16 vCPUs (AMD EPYC)."]}}